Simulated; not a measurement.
{"formula": "Y3Rh2PtZn3", "space_group": "P-62m", "property": "orbital make-up of the electronic states", "method": {"name": "r²SCAN, with Löwdin's projections of the states", "program": "our DFT code", "known_error": "In our tests on 61 crystals, our DFT code and VASP agreed within 0.05 eV on a centre and 1 point on a share nine times in ten, but another choice of orbitals often changes a share by 10 to 60% of itself, and typically moves a centre by 0.1 eV, or by 0.3 for an early metal's d and 0.7 for a metal's p."}, "notes": ["Our DFT code projects the states on free atoms' orbitals, made orthogonal by Löwdin's method, and our own script averages over energy, so counts and shares are approximate.", "A shell's centre is the mean energy of the middle 80% of its filled states, over all its element's atoms, and its marks are the means around their 10% and 90% points. Its count includes its share of the bonds, so a formally empty shell has one too.", "In our tests against measurement (in arXiv:1505.05245 and arXiv:2007.11150), r²SCAN put the d states of Zn and Cd 1.6 to 3.2 eV too high.", "Energies are from the Fermi level, and states are counted down to −12 eV, or −17 for Y 4d and Zn 3d. A shell may have gaps between its marks, so its centre is a mean and needn't be a level. Weight in a distant band can pull a mark far out, and the centre too.", "Densities of states are of both spins, and are converged to about 5%, except beside narrow peaks and in dips. Those at the Fermi level are averaged over about 0.1 eV, so beside a steep edge they take in its tail.", "The rest of the states lies in shells that aren't named, such as most elements' outer s, or in no orbital, as between the atoms. Most metals' empty p shells aren't projected on, so their neighbours' counts and shares take in part of that weight.", "The d shell of Y is wide enough to take in part of the neighbours' states, so its weight in the filled states and at the Fermi level can be too high.", "These states are calculated without spin–orbit coupling, which would split Pt 5d."], "structure": {"cell": {"a": 7.125, "c": 3.887}, "sites": [["Y", "3f", 0.4093, 0, 0], ["Rh", "2d", "1/3", "2/3", 0.5], ["Pt", "1a", 0, 0, 0], ["Zn", "3g", 0.7497, 0, 0.5]], "relaxed_in": "r²SCAN", "starting_structure": "a calculated one from the Open Quantum Materials Database"}, "values": {"filled_shells": {"Y 4d": {"electrons_per_atom": 2.2, "centre_eV": -2.55, "lower_mark_eV": -5.3, "upper_mark_eV": -0.4}, "Rh 4d": {"electrons_per_atom": 8.6, "centre_eV": -2.4, "lower_mark_eV": -3.4, "upper_mark_eV": -1.4}, "Pt 5d": {"electrons_per_atom": 9.2, "centre_eV": -3.55, "lower_mark_eV": -5.3, "upper_mark_eV": -2.4}, "Zn 3d": {"electrons_per_atom": 10.0, "centre_eV": -7.29, "lower_mark_eV": -7.5, "upper_mark_eV": -7.1}}, "states_at_the_fermi_level_per_eV_per_atom": 0.61, "mean_states_per_eV_per_atom_in_ranges_from_the_fermi_level": {"−1.5 to 0 eV": 0.4, "−0.3 to 0 eV": 0.5, "0 to 0.3 eV": 0.59, "0 to 1.5 eV": 0.61}, "shares_at_the_fermi_level_percent": {"Y 4d": 44, "Rh 4d": 14, "Pt 5d": 3, "Zn 3d": 1, "the rest": 38}, "states_at_the_fermi_level_per_eV_per_atom_of_its_element": {"Y 4d": 0.81, "Rh 4d": 0.39, "Pt 5d": 0.15, "Zn 3d": 0.011}}, "ground_state": {"method": "r²SCAN", "program": "our DFT code", "energy_above_hull_meV_per_atom": 25, "magnetic_order": "none"}, "notes_on_the_results": {"notes": ["Within 1.5 eV of the Fermi level the density of states, per eV and atom and averaged over about 0.1 eV, is highest (0.70) at +1.15 eV. Within 1.5 eV of the Fermi level it is lowest (0.16) at −1.35 eV."]}, "run_times": {"this_property": ["Our DFT code, r²SCAN single point with density of states (9 atoms, 324 k-points, 2,057-point k-mesh for the density of states): 21 s on 16 vCPUs (AMD EPYC)."]}}